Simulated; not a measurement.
{"formula": "ScWN3", "space_group": "P2_1/m", "property": "Seebeck coefficient against doping and temperature", "of": {"carriers": "holes"}, "method": {"name": "Boltzmann equation at a constant relaxation time, on HSE06's bands with spin–orbit coupling, as our own script fitted them to its levels and r²SCAN's", "program": "The DFT code and BoltzTraP2 26.3.1", "known_error": "In our only tests with gaps over 1 eV in r²SCAN, on three oxides and TiCoSb, whose gaps reach 2.2 eV, it fell short of all 14 measured coefficients, typically by a third."}, "notes": ["BoltzTraP2 interpolated the bands from 381 k-points that symmetry leaves distinct, and misses further points near the edges by about 1 meV.", "Each mass is that of one parabolic band with as many holes and the same conductivity or Seebeck coefficient.", "The values without an axis are for grains of all orientations side by side. In so low a symmetry the axes are the conductivity's principal ones, which are found anew at each doping and temperature.", "While one sign of carrier conducts, the coefficient depends on how the relaxation time changes with energy, and not on its length. The second set of values has scattering in proportion to the density of states, which in doped crystals missed measurements by more, nearly always falling short, and sometimes had the wrong sign.", "Doping only moves the Fermi level in the static crystal's bands, which is crude at 10²¹ per cm³. Phonon drag and polarons are left out, and whether the crystal can be so doped or so heated isn't calculated.", "The remaining notes are on the crystal's structure and ground state.", "The gap in r²SCAN is typically 20 to 30% too narrow, by our tests."], "caution": "Some of these results are doubtful; see the notes after them.", "structure": {"cell": {"a": 5.319, "b": 3.466, "c": 7.907, "beta": 107.91}, "sites": [["Sc", "2e", 0.0291, 0.25, 0.3276], ["W", "2e", 0.4823, 0.25, 0.8165], ["N", "2e", 0.2062, 0.25, 0.606], ["N", "2e", 0.6291, 0.25, 0.1129], ["N", "2e", 0.783, 0.25, 0.759]], "relaxed_in": "r²SCAN", "starting_structure": "a calculated one from the Open Quantum Materials Database"}, "values": {"net_doping_per_cm3": [1e+18, 1e+19, 1e+20, 1e+21], "seebeck_coefficient_microvolt_per_K": {"300 K": [693, 494, 296, 102], "600 K": [764, 566, 368, 178], "900 K": [812, 614, 416, 223]}, "seebeck_coefficient_with_scattering_by_density_of_states_microvolt_per_K": {"300 K": [686, 488, 290, 85], "600 K": [734, 536, 337, 138], "900 K": [773, 575, 376, 181]}, "seebeck_coefficient_by_axis_microvolt_per_K": {"best conducting": {"300 K": [685, 486, 287, 85], "600 K": [736, 538, 339, 145], "900 K": [784, 586, 388, 202]}, "second": {"300 K": [706, 507, 309, 120], "600 K": [785, 587, 389, 198], "900 K": [830, 632, 434, 238]}, "third": {"300 K": [716, 518, 321, 151], "600 K": [827, 629, 431, 235], "900 K": [853, 654, 455, 245]}}, "conductivity_over_relaxation_time_1e18_per_ohm_m_s": {"300 K": [0.011, 0.11, 1.1, 11], "600 K": [0.01, 0.1, 1.0, 9.9], "900 K": [0.0096, 0.096, 0.95, 9.2]}, "conductivity_over_relaxation_time_by_axis_1e18_per_ohm_m_s": {"best conducting": {"300 K": [0.023, 0.23, 2.3, 20], "600 K": [0.018, 0.18, 1.8, 16], "900 K": [0.014, 0.14, 1.4, 13]}, "second": {"300 K": [0.0073, 0.073, 0.73, 7.5], "600 K": [0.0077, 0.077, 0.77, 7.8], "900 K": [0.0077, 0.077, 0.77, 7.8]}, "third": {"300 K": [0.0041, 0.041, 0.41, 4.5], "600 K": [0.0055, 0.055, 0.55, 6.2], "900 K": [0.0065, 0.065, 0.65, 6.8]}}, "fermi_level_below_the_valence_band_top_eV": {"300 K": [-0.16, -0.1, -0.03, 0.06], "600 K": [-0.35, -0.23, -0.11, 0.03], "900 K": [-0.57, -0.39, -0.21, -0.01]}, "conductivity_mass_in_electron_masses": {"300 K": [2.5, 2.5, 2.5, 2.6], "600 K": [2.7, 2.7, 2.7, 2.8], "900 K": [2.9, 2.9, 3.0, 3.1]}, "seebeck_mass_in_electron_masses": {"300 K": [4.7, 4.7, 4.6, 3.7], "600 K": [4.1, 4.1, 4.0, 3.9], "900 K": [3.9, 3.9, 3.9, 3.9]}, "highest_power_factor_over_relaxation_time_1e10_W_per_m_K2_s": {"300 K": 14, "600 K": 31, "900 K": 46}, "doping_at_that_power_factor_per_cm3": {"300 K": 4e+20, "600 K": 1e+21, "900 K": 1e+21}, "seebeck_coefficient_at_that_power_factor_microvolt_per_K": {"300 K": 177, "600 K": 178, "900 K": 223}, "gap_of_these_bands_eV": 2.6}, "ground_state": {"method": "r²SCAN", "program": "dft", "energy_above_hull_meV_per_atom": 4, "magnetic_order": "none"}, "notes_on_the_results": {"notes": ["The bands are r²SCAN's, corrected by a fit to HSE06's own levels at 57 k-points. Near the edges the fit misses a point that is left out of it by about 3 meV, on average.", "The bands have a gap of 2.60 eV, against a gap of 1.85 eV in r²SCAN with spin–orbit coupling.", "Within 0.3 eV of their top, the valence bands have maxima at the zone-boundary point k = (0.5, 0, −0.5) (one valley), at a point near k = (0.03, 0.37, 0.48) (2 valleys, 0.14 eV lower) and at a point near k = (0.5, 0.25, 0) (2 valleys, 0.21 eV lower). Here k is in the reciprocal axes of the conventional cell. Valleys with a barrier of under 15 meV between them count as one.", "The highest power factor is sought among the dopings of 10¹⁷ to 10²¹ per cm³ that give the coefficient the carriers' own sign, and leave the Fermi level within 0.5 eV of the gap. At 600 and 900 K it is still rising at one of those limits."]}, "run_times": {"this_property": ["r²SCAN+SOC single point with band energies, 6 runs (10 atoms, 72 k-points): from 10 s (bands at 16 k-points) to 19 s (bands at 135 k-points) on 16 vCPUs (AMD EPYC), summing to 85 s.", "Gaussian-process model of a hybrid's correction to the bands, 3 runs: 2 s each on 4 vCPUs (AMD EPYC), summing to 6 s.", "HSE06+SOC single point with band energies, 2 runs (10 atoms, 36 k-points, light settings): 62 s (bands at 18 k-points) and 65 s (bands at 23 k-points) on 16 vCPUs (AMD EPYC).", "BoltzTraP2, band interpolation and Boltzmann transport (10 atoms, 9 bands, 381 irreducible k-points): 7 s on 4 vCPUs (AMD EPYC).", "BoltzTraP2, band interpolation and search for valleys (10 atoms, 9 bands, 381 irreducible k-points): 4 s on 4 vCPUs (AMD EPYC).", "Together these used 58 vCPU-minutes."]}}